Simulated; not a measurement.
{"formula": "Co4InO8", "space_group": "Cm", "property": "effective masses", "method": {"name": "r²SCAN+U without spin–orbit coupling or phonons, as the bare bands' conductivity masses, averaged over each edge's carriers at 300 K", "program": "The DFT code and BoltzTraP2 26.3.1"}, "notes": ["A carrier's mass is the harmonic mean over directions.", "The distance to the next band is the least at one k-point, among the states within 0.1 eV of the edge.", "A density-of-states mass is that of one band with both spins which would hold as many carriers.", "Spin–orbit coupling on its heavy atoms can change the masses markedly.", "The moments are held in their order, which a real crystal may have lost at 300 K. Another order, even of nearly the same energy, can halve or double a heavy mass.", "These masses can depend strongly on the U, and with the same U two codes differed by a quarter in one of our tests. Real carriers in such a crystal may hop as small polarons, which are left out.", "Coordinates of k are in the reciprocal axes of the conventional cell.", "The remaining notes are on the crystal's structure and ground state.", "In our tests on oxides, the gap in r²SCAN with a U missed measured ones by 0.5 eV on average, and was about as often too wide as too narrow.", "r²SCAN+U can choose the wrong magnetic order, or give one to a crystal that really has none.", "With a U, an order of the d orbitals can distort a crystal far more than it really does."], "caution": "Some of these results are doubtful; see the notes after them.", "values": {"electron_mass_mₑ": 0.9, "electron_masses_by_direction_mₑ": {"at 10° from the normal to the ab plane": 0.75, "along b": 0.99, "at 10° from a": 1.0}, "electron_density_of_states_mass_mₑ": 1.1, "effective_density_of_conduction_states_at_300_K_per_cm3": 3.1e+19, "conduction_bottom_at": "zone-boundary point k = (0.5, 0.5, −0.5)", "distance_to_the_next_conduction_band_of_its_spin_eV": 0.69, "distance_to_the_conduction_bottom_of_the_other_spin_eV": 0.6, "hole_mass_mₑ": 5.4, "hole_masses_by_direction_mₑ": {"along b": 5.1, "at 17° from the normal to the ab plane": 5.2, "at 17° from a": 6.1}, "hole_density_of_states_mass_mₑ": 9.5, "effective_density_of_valence_states_at_300_K_per_cm3": 7.4e+20, "valence_top_at": "near k = (0.3, 0.38, −0.58)", "distance_to_the_next_valence_band_of_its_spin_eV": 0.09, "distance_to_the_valence_top_of_the_other_spin_eV": 0.01}, "structure": {"cell": {"a": 9.99, "b": 5.781, "c": 5.764, "beta": 124.84}, "sites": [["Co", "2a", 0, 0, 0], ["Co", "2a", 0.0001, 0, 0.5153], ["Co", "4b", 0.2428, 0.2429, 0.0003], ["In", "2a", 0.6226, 0, 0.3848], ["O", "2a", 0.2255, 0, 0.7651], ["O", "2a", 0.228, 0, 0.2007], ["O", "2a", 0.7642, 0, 0.237], ["O", "2a", 0.7651, 0, 0.8079], ["O", "4b", 0.013, 0.2158, 0.7655], ["O", "4b", 0.4785, 0.284, 0.2362]], "relaxed_in": "r²SCAN+U (U = 2.3 eV on Co)", "starting_structure": "a calculated one, made by putting other elements into a structure from the Materials Project or the Crystallography Open Database and relaxing it with the learned potential PET-OMat"}, "ground_state": {"method": "r²SCAN+U", "program": "dft", "energy_above_hull_meV_per_atom": 110, "magnetic_order": "ferromagnetic", "kind_of_order_is_decided_in_this_method": false}, "notes_on_the_results": {"notes": ["The gap of these bands, 0.87 eV, is well under HSE06's, 1.99, but HSE06 can overstate the gaps of such compounds, so either may be the nearer.", "The remaining notes are on the crystal's structure and ground state.", "The crystal's structure is within 0.1 Å of space group F-43m.", "The crystal's relaxation began in space group F-43m with 13 atoms in the primitive cell, and didn't keep that symmetry.", "The magnetic order is undecided, since the lowest states are too close to rank with confidence.", "The gap depends on the order: in r²SCAN+U and on the same k-points, another state, with opposed spins and no net moment, has a gap that is 0.23 eV wider."], "on_the_method": {"known_error": "We have no test on magnets or on bands as narrow as its holes', whose masses depend strongly on the functional and the U, and whose real carriers often hop as small polarons."}}, "run_times": {"this_property": ["r²SCAN+U single point with band energies, 6 runs (13 atoms, 384 k-points, spin-polarised): from 20 s (bands at 1 k-point) to 63 s (bands at 320 k-points) on 16 vCPUs (AMD EPYC), summing to 4.3 min.", "BoltzTraP2, band interpolation and Boltzmann transport (13 atoms, 10 bands, 592 irreducible k-points): 14 s on 4 vCPUs (AMD EPYC).", "Together these used 71 vCPU-minutes."]}}